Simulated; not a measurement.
{"formula": "Ca2PtCu", "space_group": "Amm2", "property": "electric field gradients and quadrupole couplings", "method": {"name": "r²SCAN", "program": "dft", "known_error": "These runs use's own PAW data, which differ from the ground state's."}, "notes": ["The gradients are for atoms at rest. Vzz is the tensor's principal value of largest size. A coupling is the size of eQVzz/h, for the isotope's tabulated quadrupole moment Q (Stone, IAEA, INDC(NDS)-0833, 2021). A site's number counts its element's sites in the structure's order.", "Spin–orbit coupling is left out, which can move the gradients at and beside Pt. In our tests it moved some heavy elements' by next to nothing, and Bi's in Bi₂Se₃ by over half.", "We haven't compared a gradient at Pt with measurement, so the known error doesn't cover it."], "caution": "Some of these results are doubtful; see the notes after them.", "structure": {"cell": {"a": 4.259, "b": 4.101, "c": 10.579}, "sites": [["Ca", "2a", 0, 0, 0], ["Ca", "2b", 0.5, 0, 0.2837], ["Pt", "2a", 0, 0, 0.7085], ["Cu", "2b", 0.5, 0, 0.579]], "relaxed_in": "r²SCAN", "starting_structure": "a calculated one from the Alexandria database"}, "values": {"sites": {"Ca1": {"Vzz_1e21_V_per_m2": 1.62, "asymmetry": 0.39, "isotope": "43Ca", "quadrupole_coupling_size_MHz": 1.6, "highest_NQR_line_MHz": 0.338}, "Ca2": {"Vzz_1e21_V_per_m2": -1.44, "asymmetry": 0.94, "isotope": "43Ca", "quadrupole_coupling_size_MHz": 1.42, "highest_NQR_line_MHz": 0.275}, "Pt": {"Vzz_1e21_V_per_m2": 12.7, "asymmetry": 0.53, "Vzz_axis": "along b"}, "Cu": {"Vzz_1e21_V_per_m2": -4.28, "asymmetry": 0.88, "isotope": "63Cu", "quadrupole_coupling_size_MHz": 22.8, "highest_NQR_line_MHz": 12.8}}}, "ground_state": {"method": "r²SCAN", "program": "dft", "energy_above_hull_meV_per_atom": 19, "magnetic_order": "none"}, "notes_on_the_results": {"notes": ["By Löwdin's projections in the DFT code, Pt's d orbitals hold 9.27 electrons, and dxy + dx²−y² − (dxz + dyz)/2 − dz² is −0.04, with z along the axis of Vzz. These counts move charge from anions to cations, so they compare only between sites with like neighbours, and to about 0.03 electron. A positive imbalance makes Vzz more positive, but uneven p orbitals, which aren't counted, often outweigh it.", "The gradient at Pt is what is left of large parts that cancel.", "At Ca1, Ca2 and Cu, a coarser mesh of k-points may change the gradient by up to a quarter, or by 0.04 × 10²¹ V/m² where it is small.", "Where the asymmetry is near 1, Vzz's sign and axis say little.", "The remaining notes are on the crystal's structure and ground state.", "Another structure of this formula, one from OQMD in space group P2_1/m, lies 10 meV per atom below the crystal."]}, "run_times": {"this_property": ["r²SCAN single point with electric field gradients (4 atoms, 11,232 k-points): 2.8 min on 4 vCPUs (Intel Xeon).", "r²SCAN single point with electric field gradients on a coarser k-mesh as a check (4 atoms, 4,160 k-points): 2.8 min on 4 vCPUs (Intel Xeon).", "r²SCAN single point (4 atoms, 2,304 k-points): 45 s on 4 vCPUs (AMD EPYC).", "Together these used 26 vCPU-minutes."]}}